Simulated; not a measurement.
{"formula": "CsNa2TlF6", "space_group": "R3", "property": "effective masses", "method": {"name": "r²SCAN without spin–orbit coupling or phonons, as the bare bands' conductivity masses, averaged over each edge's carriers at 300 K", "program": "The DFT code and BoltzTraP2 26.3.1", "known_error": "We have no test on bands as narrow as its holes', whose masses depend strongly on the functional, and whose real carriers often hop as small polarons, while in our tests the electrons' masses of 12 semiconductors were 8% off HSE06's."}, "notes": ["A carrier's mass is the harmonic mean over directions.", "The distance to the next band is the least at one k-point, among the states within 0.1 eV of the edge.", "Spin–orbit coupling on its heavy atoms can change the masses markedly.", "Coordinates of k are in the reciprocal axes of the conventional cell.", "The remaining notes are on the crystal's structure and ground state.", "The gap of a halide in r²SCAN is typically 25 to 35% too narrow, by our tests."], "structure": {"cell": {"a": 6.004, "c": 16.288}, "sites": [["Cs", "3a", 0, 0, 0], ["Na", "3a", 0, 0, 0.2237], ["Na", "3a", 0, 0, 0.7388], ["Tl", "3a", 0, 0, 0.5384], ["F", "9b", 0.0097, 0.328, 0.4778], ["F", "9b", 0.1487, 0.7889, 0.297]], "relaxed_in": "r²SCAN", "starting_structure": "a calculated one from the Alexandria database"}, "values": {"electron_mass_mₑ": 0.9, "electron_masses_by_direction_mₑ": {"in the ab plane": 0.89, "along c": 0.93}, "electron_density_of_states_mass_mₑ": 0.87, "effective_density_of_conduction_states_at_300_K_per_cm3": 2.1e+19, "conduction_bottom_at": "Γ", "distance_to_the_next_conduction_band_eV": 4.96, "hole_mass_mₑ": 25, "hole_masses_by_direction_mₑ": {"in the ab plane": 20, "along c": 48}, "hole_density_of_states_mass_mₑ": 28, "effective_density_of_valence_states_at_300_K_per_cm3": 3.8e+21, "valence_top_at": "near k = (0, 0, 1.14)", "distance_to_the_next_valence_band_eV": 0.0}, "ground_state": {"method": "r²SCAN", "program": "dft", "energy_above_hull_meV_per_atom": 51, "magnetic_order": "none"}, "run_times": {"this_property": ["r²SCAN single point with band energies, 3 runs (10 atoms, 4×4×4 k-mesh): from 5 s (bands at 1 k-point) to 22 s (bands at 60 k-points) on 4 vCPUs, summing to 36 s.", "r²SCAN single point with band energies, 3 runs (10 atoms, 4×4×4 k-mesh): from 5 s (bands at 134 k-points) to 20 s (bands at 320 k-points) on 16 vCPUs, summing to 33 s.", "BoltzTraP2, band interpolation and Boltzmann transport (10 atoms, 6 bands, 206 irreducible k-points): 8 s on 4 vCPUs (AMD EPYC).", "Together these used 12 vCPU-minutes."]}}